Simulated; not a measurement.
{"formula": "Y3IrGa3", "space_group": "C2/m", "property": "orbital make-up of the electronic states", "method": {"name": "r²SCAN, with Löwdin's projections of the states", "program": "our DFT code", "known_error": "In our tests on 61 crystals, our DFT code and VASP agreed within 0.05 eV on a centre and 1 point on a share nine times in ten, but another choice of orbitals often changes a share by 10 to 60% of itself, and typically moves a centre by 0.1 eV, or by 0.3 for an early metal's d and 0.7 for a metal's p."}, "notes": ["Our DFT code projects the states on free atoms' orbitals, made orthogonal by Löwdin's method, and our own script averages over energy, so counts and shares are approximate.", "A shell's centre is the mean energy of the middle 80% of its filled states, over all its element's atoms, and its marks are the means around their 10% and 90% points. Its count includes its share of the bonds, so a formally empty shell has one too.", "Energies are from the Fermi level, and states are counted down to −12 eV, or −17 for Y 4d, Ga 4s and Ga 4p. A shell may have gaps between its marks, so its centre is a mean and needn't be a level. Weight in a distant band can pull a mark far out, and the centre too.", "Densities of states are of both spins, and are converged to about 5%, except beside narrow peaks and in dips. Those at the Fermi level are averaged over about 0.1 eV, so beside a steep edge they take in its tail.", "The rest of the states lies in shells that aren't named, such as most elements' outer s, or in no orbital, as between the atoms. Most metals' empty p shells aren't projected on, so their neighbours' counts and shares take in part of that weight.", "The d shell of Y is wide enough to take in part of the neighbours' states, so its weight in the filled states and at the Fermi level can be too high.", "These states are calculated without spin–orbit coupling, which would split Ir 5d."], "values": {"filled_shells": {"Y 4d": {"electrons_per_atom": 1.9, "centre_eV": -1.94, "lower_mark_eV": -6.0, "upper_mark_eV": -0.3}, "Ir 5d": {"electrons_per_atom": 8.0, "centre_eV": -2.55, "lower_mark_eV": -4.1, "upper_mark_eV": -1.2}, "Ga 4s": {"electrons_per_atom": 1.1, "centre_eV": -6.46, "lower_mark_eV": -8.3, "upper_mark_eV": -2.7}, "Ga 4p": {"electrons_per_atom": 2.4, "centre_eV": -2.15, "lower_mark_eV": -5.5, "upper_mark_eV": -0.4}}, "states_at_the_fermi_level_per_eV_per_atom": 0.39, "mean_states_per_eV_per_atom_in_ranges_from_the_fermi_level": {"−1.5 to 0 eV": 0.74, "−0.3 to 0 eV": 0.58, "0 to 0.3 eV": 0.44, "0 to 1.5 eV": 0.57}, "shares_at_the_fermi_level_percent": {"Y 4d": 53, "Ga 4p": 29, "Ir 5d": 11, "Ga 4s": 2, "the rest": 6}, "states_at_the_fermi_level_per_eV_per_atom_of_its_element": {"Y 4d": 0.49, "Ir 5d": 0.3, "Ga 4s": 0.015, "Ga 4p": 0.26}}, "structure": {"cell": {"a": 10.829, "b": 4.282, "c": 14.052, "beta": 109.67}, "sites": [["Y", "4i", 0.028, 0, 0.3825], ["Y", "4i", 0.1051, 0, 0.922], ["Y", "4i", 0.2373, 0, 0.238], ["Ir", "4i", 0.2537, 0, 0.6014], ["Ga", "4i", 0.3616, 0, 0.4625], ["Ga", "4i", 0.3923, 0, 0.9241], ["Ga", "4i", 0.4666, 0, 0.7658]], "relaxed_in": "r²SCAN", "starting_structure": "a calculated one from the Alexandria database"}, "ground_state": {"method": "r²SCAN", "program": "our DFT code", "energy_above_hull_meV_per_atom": 12, "magnetic_order": "none"}, "notes_on_the_results": {"notes": ["Within 1.5 eV of the Fermi level the density of states, per eV and atom and averaged over about 0.1 eV, is highest (0.87) at −0.45 eV. Within 1.5 eV of the Fermi level it is lowest (0.38) at +0.05 eV."]}, "run_times": {"this_property": ["Our DFT code, r²SCAN single point with density of states (14 atoms, 9×9×9 k-mesh, 17×17×17 k-mesh for the density of states): 3.8 min on 16 vCPUs (AMD EPYC)."]}}